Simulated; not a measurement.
{"formula": "Zn3As2", "space_group": "P4_2/nmc", "property": "an insulator's quasiparticle gap, as photoemission measures it", "method": {"name": "G₀W₀, starting from the crystal as relaxed in r²SCAN", "program": "dft", "settings": {"start": "HSE06"}, "as_run": ["G₀W₀ from HSE06, by the DFT code, on the structure that r²SCAN relaxed in the DFT code, with the screening's full dependence on frequency and without spin–orbit coupling or phonons."], "by_quantity": ["band gap, least direct gap: G₀W₀ from HSE06"], "in_general": "One step of many-body perturbation theory corrects a starting functional's band edges for screened exchange and correlation. Excitons, phonons and spin–orbit coupling, which usually lower absorption edges, are left out. Started from r²SCAN it averaged 0.1 eV above 24 simple solids' measured gaps, and started from HSE06 0.3, scattering by 0.2. From r²SCAN, shallow filled d levels left gaps too narrow, by 1.4 eV in CuCl and 0.5 in ZnO, probably partly because our basis is incomplete. The DFT code calculates the quasiparticle levels. Our own scripts extrapolate them in plane waves and k-points, interpolate the corrections onto the crystal's denser bands, and for heavy atoms may estimate spin–orbit coupling from its effect in r²SCAN."}, "notes": ["G₀W₀ from HSE06, by the DFT code, on the structure that r²SCAN relaxed in the DFT code, with the screening's full dependence on frequency and without spin–orbit coupling or phonons."], "values": {"band_gap_by_G₀W₀_from_HSE06_in_eV": 0.8, "least_direct_gap_by_G₀W₀_from_HSE06_in_eV": 0.8, "excess_of_the_least_direct_gap_over_the_band_gap_by_G₀W₀_from_HSE06_in_eV": 0}, "structure": {"origin_choice": 2, "cell": {"a": 8.316, "c": 11.736}, "sites": [["Zn", "8g", 0.25, 0.0302, 0.136], ["Zn", "8g", 0.25, 0.5029, 0.3951], ["Zn", "8g", 0.25, 0.5285, 0.8607], ["As", "4c", 0.75, 0.25, 0.0022], ["As", "4d", 0.25, 0.25, 0.4962], ["As", "8f", 0.002, 0.998, 0.25]], "relaxed_in": "r²SCAN", "starting_structure": "a calculated one from the Materials Project"}, "notes_on_the_results": {"notes": ["Band gap by G₀W₀: 0.80 eV, direct, at Γ.", "In HSE06, G₀W₀'s two edge states lie 0.62 eV apart. With bare exact exchange in place of HSE06's exchange and correlation they would lie 5.5 eV apart, so screening takes back 4.7 eV. The quasiparticles' weights Z are 0.77 at the top and 0.79 at the bottom.", "Convergence: 8 k-points, with the screening and the empty bands cut off at 100 eV, give an unconverged 0.77 eV. Extrapolating the mesh, from 4 and 8 points, changes that by +0.02 eV. Extrapolating the basis, by runs with harder PAW files and cutoffs of up to 260 eV on a coarser mesh, and by a remainder that is fitted to higher cutoffs in small cells, changes it by +0.01 eV. The numerical error is about ±0.06 eV, mostly from the basis.", "Spin–orbit coupling narrows r²SCAN's gap by 0.08 eV."], "on_the_method": {"caveats": ["The numerical error is about ±0.06 eV, mostly from the basis."], "uncertainty_of_the_calculation": {"band gap": "0.06 eV"}}}, "run_times": {"this_calculation": ["HSE06 ground state for G₀W₀, with its SCF unconverged, 2 runs (40 atoms): 37 s (1 k-point) and 48 s (4 k-points) on 16 vCPUs (AMD EPYC).", "HSE06 ground state for G₀W₀, with its SCF unconverged, 3 runs (40 atoms): from 77 s (1 k-point) to 4.2 min (8 k-points) on 60 vCPUs (AMD EPYC), summing to 7.1 min.", "HSE06 ground state for G₀W₀, with its SCF unconverged (40 atoms, 1 k-point): 44 s on 32 vCPUs (AMD EPYC).", "G₀W₀@HSE06 quasiparticle energies with their ground state, 2 runs (40 atoms, 2,107 bands, 100 eV screening cutoff): 14 min (1 k-point) and 91 min (4 k-points) on 16 vCPUs (AMD EPYC).", "G₀W₀@HSE06 quasiparticle energies with their ground state, 3 runs (40 atoms): from 46 min (1 k-point, 4,266 bands, 165 eV screening cutoff) to 8.5 h (8 k-points, 2,107 bands, 100 eV screening cutoff) on 60 vCPUs (AMD EPYC), summing to 11 h.", "G₀W₀@HSE06 quasiparticle energies with their ground state (40 atoms, 1 k-point, 2,343 bands, 105 eV screening cutoff): 26 min on 32 vCPUs (AMD EPYC).", "r²SCAN single point with band energies, 2 runs (40 atoms, 36 k-points): 18 s (bands at 7 k-points) and 36 s (bands at 1 k-point) on 16 vCPUs.", "r²SCAN+SOC single point with band energies, 2 runs (40 atoms, 36 k-points): 12 min (bands at 7 k-points) and 55 min (with a search for the band edges over many further k-points) on 16 vCPUs (AMD EPYC).", "Together these used 709 vCPU-hours."]}}